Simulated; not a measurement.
{"formula": "CrSbO4", "space_group": "Cmmm", "property": "electronic permittivity and Born charges", "method": {"name": "HSE06 perturbation theory, with the ions held, on the structure from r²SCAN+U (U = 1 eV on Cr), in its magnetic order and averaged over that order's domains", "program": "dft", "known_error": "In our tests of HSE06 on 15 magnetic insulators, beside four in which it gave no value or didn't finish, the electronic permittivity was typically 6% from the measured one, and no crystal's mean error was much over 10%, except in two compounds of Eu, whose values were 20 and 51% too high."}, "notes": ["The indices and the reflectance, at normal incidence, hold well below the gap and above the vibrations, and the polarisability is by Clausius and Mossotti's relation. A single permittivity is a mean over directions, and the single index and the reflectance follow from the mean electronic permittivity. The principal indices are listed lowest first, and the birefringence is their spread.", "Tensors have x along a and y in the plane of a and b, and a Born tensor is that of the atom at its site's listed position, with a row for each direction of the field. An element's sites are numbered in the structure's order.", "The structure's stability wasn't tested in HSE06.", "The values leave out spin–orbit coupling.", "The remaining notes are on the crystal's structure and ground state.", "In our tests on oxides, the gap in r²SCAN with a U missed measured ones by 0.5 eV on average, and was about as often too wide as too narrow.", "r²SCAN+U can choose the wrong magnetic order, or give one to a crystal that really has none."], "caution": "Some of these results are doubtful; see the notes after them.", "structure": {"cell": {"a": 6.391, "b": 6.563, "c": 3.09}, "sites": [["Cr", "2a", 0, 0, 0], ["Sb", "2c", 0.5, 0, 0.5], ["O", "4h", 0.1948, 0, 0.5], ["O", "4i", 0, 0.3049, 0]], "relaxed_in": "r²SCAN+U (U = 1 eV on Cr)", "starting_structure": "a calculated one from the Materials Project"}, "values": {"electronic_permittivity": 4.4, "refractive_index": 2.1, "principal_refractive_indices": [2.011, 2.097, 2.181], "birefringence": 0.17, "reflectance_below_the_gap": 0.126, "electronic_polarisability_Å3_per_formula_unit": 8.22, "electronic_permittivity_tensor": [[4.4, 0, 0], [0, 4.05, 0], [0, 0, 4.76]], "born_charges_e": [{"site": "Cr", "mean": 3.43, "tensor": [[2.77, 0, 0], [0, 3.66, 0], [0, 0, 3.87]]}, {"site": "Sb", "mean": 5.08, "tensor": [[5.45, 0, 0], [0, 4.27, 0], [0, 0, 5.52]]}, {"site": "O1", "mean": -2.12, "tensor": [[-2.81, 0, 0], [0, -1.15, 0], [0, 0, -2.41]]}, {"site": "O2", "mean": -2.14, "tensor": [[-1.3, 0, 0], [0, -2.82, 0], [0, 0, -2.29]]}]}, "ground_state": {"method": "r²SCAN+U", "program": "dft", "energy_above_hull_meV_per_atom": 10, "magnetic_order": "antiferromagnetic"}, "notes_on_the_results": {"notes": ["Those differ slightly, which adds to the error of any difference between the runs, and can by itself fail a check.", "The field's k-mesh was a little too coarse. So HSE06's response is corrected by half of the change that PBEsol+U shows from that mesh to a converged one, since HSE06's electronic permittivity changed by about that share in our tests. Uncorrected, the mean electronic permittivity is 4.36.", "The remaining notes are on the crystal's structure and ground state.", "The crystal lies 10 meV per atom above another structure of this formula, one built by analogy with a form of VSbO₄, in space group I4_1md."]}, "run_times": {"this_property": ["HSE06 single point (12 atoms, 32 k-points, spin-polarised): 18 s on 16 vCPUs (AMD EPYC).", "HSE06 DFPT permittivity and Born charges with their ground state (12 atoms, 32 k-points, spin-polarised): 11 min on 16 vCPUs (AMD EPYC).", "PBEsol+U single point (12 atoms, 72 k-points, spin-polarised): 10 s on 4 vCPUs (Intel Xeon Platinum 8259CL).", "PBEsol+U single point (12 atoms, 288 k-points, spin-polarised): 24 s on 4 vCPUs (AMD EPYC).", "PBEsol+U single point with band energies, 3 runs (12 atoms, 288 k-points, spin-polarised): from 9 s (bands at 45 k-points) to 14 s (bands at 158 k-points) on 16 vCPUs (AMD EPYC), summing to 35 s.", "PBEsol+U DFPT permittivity and Born charges with their ground state (12 atoms, 32 k-points, spin-polarised): 38 s on 16 vCPUs (AMD EPYC).", "PBEsol+U DFPT permittivity and Born charges with their ground state (12 atoms, 180 k-points, further k-points of its own for the field's response, spin-polarised): 34 s on 16 vCPUs (AMD EPYC).", "Together these used 3.5 vCPU-hours."]}}